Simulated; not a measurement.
{"material": "amorphous SiO₂/largely crystalline HfO₂ with an oxide layer of 50% Ac and 50% Zr", "family": "dipole layers between amorphous silica and largely crystalline hafnia", "design": {"dopant": "Zr", "codopant": "Ac", "share": 50}, "added_cations_1e14_per_cm2": {"Ac": 3.63, "Zr": 3.63}, "method": "Learned potentials made this structure. NEP89 quenched the two films, and PET-MAD relaxed them, and then, with every mass set to 25 u, melted the middle of the stack at 5000 K, held it at 3200 K for 4.5 ps, cooled it to 1400 K in 9 ps and then to 100 K, and relaxed it. r²SCAN at 500 eV (PAW, Γ point, dipole correction) then relaxed it for up to 12 steps, towards 0.12 eV/Å. Atoms tagged 0 stayed where the potentials put them, and those tagged 2 moved as one body. The undoped stacks' and crystalline oxides' values were calculated beforehand in the DFT code, with the same PAW files. A threshold shift is the vacuum step of a blank, which is the same stack with a layer of HfO₂, less this stack's.", "check_against_measurements": "This method missed its check: for six elements, differences between mean shifts were 0.32 V off, where 0.25 was allowed and predicting no change gives 0.44. That supports a large change's direction, and not its size. The other quantities are unchecked. No measured shift was compared for Ac. No measured shift was compared for Zr.", "limits": "There is no silicon channel, gate metal or fixed charge, and the layer was put at the interface by hand. The potentials have no explicit long-range electrostatics. PET-MAD's energies favour large dipoles more than r²SCAN's do, so it probably exaggerates differences between layers. The slab's free faces can set its gap. The melt's height is fixed by an assumed volume for each oxide, which the added thickness mostly repeats.", "note": "This is one small glass. Its step scatters from glass to glass by 0.6 to 1.2 V, depending on the layer, so only the mean of many is a prediction. A state's shares are as the DFT code divides it among the atoms, and another division would give other shares.", "zero_of_the_shifts": "The blank only adds HfO₂ to HfO₂, which should shift nothing, yet its vacuum step lies 0.26 ± 0.05 V from that of the stack with no layer, for an unknown cause. So the zero of these shifts is unsure by about that much, and those from the blank were mostly more negative than the measured ones.", "threshold_shift_of_all_cells_V": {"mean": -0.488, "standard_error": 0.071, "cells": 126, "mean_from_the_stack_with_no_layer": -0.225}, "r2SCAN": {"vacuum_step_hafnia_less_silica_eV": -2.467, "slab_gap_eV": 3.714, "highest_filled_state_shares": {"Si": 0.03, "O": 0.91, "Hf": 0.0, "Zr": 0.02, "Ac": 0.04}, "lowest_empty_state_shares": {"Si": 0.0, "O": 0.39, "Hf": 0.61, "Zr": 0.0, "Ac": 0.0}, "threshold_shift_V": 0.065, "largest_force_left_eV_per_angstrom": 0.116, "dopants": {"Ac": {"effective_coordination_number": 5.21, "oxygen_bond_angstrom": 2.505, "share_of_its_oxygens_on_Si": 0.38, "share_of_its_oxygens_on_Hf": 0.67}, "Zr": {"effective_coordination_number": 4.35, "oxygen_bond_angstrom": 2.022, "share_of_its_oxygens_on_Si": 0.44, "share_of_its_oxygens_on_Hf": 0.38}}, "Si_O_Si_bridges": 41, "oxygens_on_one_Si": 14, "O_O_bonds": 0}, "structure_from_the_learned_potentials": {"cell_angstrom": [10.5, 10.5, 30.0], "elements": "Si O O O O O Si Si Si O O Si O O O O Si O Si O O Si Si O O O Si O O Si O O Si Si O Si O Si O O Si Si Si O O O O O Si O O O O O O O O O Si O O O Si O Si O Si O O O Si O Hf Hf Hf O O O O O O O O O O O O Hf Hf Hf O O Hf Hf Hf O Hf Hf O Hf Hf O O O O O Hf O O O Hf Hf O Hf O O O Hf O Hf O O O O O O O O Hf O O O O O O Hf Hf Hf O Hf O O O O O O Zr Ac Zr O O Zr Ac O O O Ac Zr O Ac O O O O O O", "tags": "1110001011101001010110000001010001111000110010010101001010110110100101012222112221122111111211222121212111221111211122122111122222122121222111221111111111111111111111", "positions_angstrom": [[8.958, 4.523, 11.524], [8.823, 5.168, 10.052], [5.379, 5.814, 11.504], [1.648, 9.165, 5.805], [3.771, 7.743, 5.428], [7.476, 1.032, 6.068], [4.261, 7.916, 14.193], [8.667, 5.42, 8.482], [8.089, 9.924, 16.394], [3.644, 7.231, 12.83], [5.821, 3.187, 11.411], [5.131, 8.196, 6.214], [3.078, 9.018, 14.534], [7.151, 5.95, 8.362], [3.136, 3.356, 7.371], [8.509, 0.53, 12.375], [9.757, 3.975, 6.459], [7.563, 4.838, 12.409], [4.71, 3.02, 7.343], [5.697, 8.474, 13.886], [1.689, 4.217, 9.625], [0.182, 9.459, 6.421], [2.316, 7.725, 6.124], [6.136, 0.165, 8.091], [9.752, 8.157, 6.084], [8.655, 4.036, 7.648], [6.038, 0.501, 6.531], [1.458, 8.803, 12.228], [9.465, 2.635, 5.654], [2.238, 3.774, 11.092], [4.958, 1.707, 6.405], [1.26, 6.576, 5.705], [10.224, 6.617, 6.269], [3.837, 6.407, 11.481], [9.08, 2.904, 11.363], [4.869, 2.338, 10.416], [8.054, 8.317, 16.419], [5.891, 5.716, 7.373], [1.317, 1.88, 8.672], [0.708, 3.971, 7.176], [6.379, 0.088, 9.674], [5.956, 4.476, 12.36], [0.189, 0.71, 8.831], [9.818, 6.382, 7.841], [9.552, 2.038, 14.305], [0.458, 9.828, 7.997], [9.933, 0.17, 5.706], [5.122, 0.758, 10.495], [9.016, 1.282, 6.422], [1.305, 3.086, 12.211], [6.062, 6.858, 6.199], [10.216, 0.665, 10.378], [9.345, 1.273, 8.043], [4.539, 5.926, 8.264], [3.607, 7.335, 10.163], [2.402, 7.455, 7.734], [1.464, 0.431, 14.004], [9.585, 5.311, 5.531], [1.678, 9.332, 13.711], [3.361, 2.651, 10.856], [4.741, 8.423, 7.785], [2.811, 5.177, 11.661], [8.236, 1.124, 13.862], [5.104, 2.772, 8.887], [8.85, 1.333, 10.99], [5.697, 9.625, 5.708], [1.774, 3.389, 8.241], [10.181, 5.322, 12.191], [5.662, 4.224, 6.773], [6.587, 9.116, 10.176], [3.788, 7.325, 8.541], [7.604, 1.118, 10.02], [4.45, 4.56, 24.132], [7.95, 9.812, 24.151], [6.199, 1.895, 23.036], [7.95, 0.78, 22.758], [2.957, 9.796, 20.35], [8.81, 7.329, 13.643], [6.201, 8.518, 24.52], [4.451, 3.307, 22.548], [7.953, 8.562, 22.565], [8.082, 7.58, 18.935], [2.616, 0.018, 17.397], [6.197, 5.707, 24.565], [6.196, 0.461, 24.572], [4.516, 1.784, 18.989], [6.308, 2.09, 20.884], [2.54, 6.087, 18.935], [4.448, 8.368, 20.461], [8.879, 6.677, 15.472], [6.199, 7.402, 20.951], [4.45, 0.779, 22.751], [9.652, 6.279, 19.199], [0.924, 3.542, 20.444], [4.449, 9.814, 24.148], [0.949, 0.781, 22.751], [0.949, 4.561, 24.138], [7.918, 3.715, 20.294], [4.452, 8.559, 22.564], [6.457, 0.9, 19.027], [7.948, 4.56, 24.136], [9.634, 4.861, 20.747], [2.7, 0.464, 24.568], [7.848, 2.38, 18.696], [10.17, 6.456, 17.103], [2.964, 4.557, 20.126], [2.701, 7.15, 23.045], [9.696, 3.268, 24.511], [9.732, 2.28, 20.652], [1.164, 2.275, 18.865], [4.54, 3.256, 20.453], [1.116, 8.775, 20.525], [9.703, 8.52, 24.521], [7.782, 8.746, 20.452], [6.008, 4.528, 19.99], [4.162, 7.294, 18.765], [7.95, 6.035, 22.753], [9.699, 1.898, 23.04], [5.179, 4.227, 16.737], [9.701, 7.151, 23.046], [2.701, 5.708, 24.566], [5.876, 9.669, 19.874], [8.292, 0.024, 19.688], [9.738, 7.76, 20.852], [2.653, 2.165, 20.947], [2.701, 3.268, 24.503], [0.945, 3.308, 22.554], [9.701, 0.463, 24.572], [2.7, 1.897, 23.034], [7.949, 3.308, 22.551], [8.228, 4.955, 18.632], [9.699, 5.708, 24.566], [0.951, 6.033, 22.752], [1.065, 7.55, 18.926], [0.95, 8.558, 22.564], [9.753, 1.347, 18.674], [0.95, 9.815, 24.147], [6.2, 7.15, 23.044], [6.198, 3.266, 24.505], [2.617, 0.875, 19.102], [0.595, 10.318, 19.375], [9.946, 2.845, 17.161], [4.451, 6.033, 22.747], [2.7, 8.52, 24.518], [5.113, 4.422, 13.741], [6.885, 0.219, 17.17], [0.583, 4.452, 16.699], [7.717, 3.33, 15.994], [3.928, 4.78, 15.429], [9.804, 4.79, 15.224], [9.279, 8.011, 11.139], [10.43, 7.376, 12.42], [7.072, 7.907, 12.011], [7.285, 5.679, 15.823], [8.175, 10.327, 14.827], [1.99, 3.571, 15.246], [6.25, 6.263, 17.891], [0.963, 2.335, 13.964], [0.559, 8.407, 14.535], [1.043, 8.983, 16.812], [0.75, 4.907, 18.862], [9.509, 10.465, 17.098], [4.226, 6.771, 15.377], [7.015, 2.099, 14.135], [2.644, 7.294, 20.927], [2.53, 5.446, 17.039]]}, "structure_after_r2SCAN": {"cell_angstrom": [10.5, 10.5, 30.0], "elements": "Si O O O O O Si Si Si O O Si O O O O Si O Si O O Si Si O O O Si O O Si O O Si Si O Si O Si O O Si Si Si O O O O O Si O O O O O O O O O Si O O O Si O Si O Si O O O Si O Hf Hf Hf O O O O O O O O O O O O Hf Hf Hf O O Hf Hf Hf O Hf Hf O Hf Hf O O O O O Hf O O O Hf Hf O Hf O O O Hf O Hf O O O O O O O O Hf O O O O O O Hf Hf Hf O Hf O O O O O O Zr Ac Zr O O Zr Ac O O O Ac Zr O Ac O O O O O O", "tags": "1110001011101001010110000001010001111000110010010101001010110110100101012222112221122111111211222121212111221111211122122111122222122121222111221111111111111111111111", "positions_angstrom": [[9.105, 4.465, 11.451], [8.865, 5.148, 10.021], [5.505, 5.71, 11.311], [1.648, 9.165, 5.805], [3.771, 7.743, 5.428], [7.476, 1.032, 6.068], [4.697, 8.028, 14.157], [8.667, 5.42, 8.482], [8.887, 10.088, 16.508], [4.217, 7.395, 12.721], [6.145, 3.128, 11.349], [5.131, 8.196, 6.214], [3.417, 9.002, 14.541], [7.151, 5.95, 8.362], [3.136, 3.356, 7.371], [8.715, 0.617, 12.498], [9.757, 3.975, 6.459], [7.765, 4.904, 12.353], [4.71, 3.02, 7.343], [6.123, 8.672, 13.966], [1.786, 4.2, 9.657], [0.182, 9.459, 6.421], [2.316, 7.725, 6.124], [6.136, 0.165, 8.091], [9.752, 8.157, 6.084], [8.655, 4.036, 7.648], [6.038, 0.501, 6.531], [1.657, 8.697, 12.412], [9.465, 2.635, 5.654], [2.381, 3.926, 11.156], [4.958, 1.707, 6.405], [1.26, 6.576, 5.705], [10.224, 6.617, 6.269], [4.053, 6.473, 11.438], [9.171, 2.864, 11.263], [5.021, 2.386, 10.435], [8.862, 8.472, 16.421], [5.891, 5.716, 7.373], [1.317, 1.88, 8.672], [0.708, 3.971, 7.176], [6.359, 0.016, 9.696], [6.179, 4.476, 12.232], [0.189, 0.71, 8.831], [9.818, 6.382, 7.841], [10.038, 2.258, 14.271], [0.458, 9.828, 7.997], [9.933, 0.17, 5.706], [5.132, 0.786, 10.492], [9.016, 1.282, 6.422], [1.573, 3.148, 12.319], [6.062, 6.858, 6.199], [10.264, 0.604, 10.38], [9.345, 1.273, 8.043], [4.539, 5.926, 8.264], [3.642, 7.387, 10.153], [2.402, 7.455, 7.734], [1.802, 0.438, 14.085], [9.585, 5.311, 5.531], [1.925, 9.309, 13.852], [3.635, 2.941, 11.008], [4.741, 8.423, 7.785], [2.823, 5.424, 11.683], [8.695, 1.307, 13.978], [5.104, 2.772, 8.887], [8.918, 1.28, 11.024], [5.697, 9.625, 5.708], [1.774, 3.389, 8.241], [10.422, 5.178, 12.0], [5.662, 4.224, 6.773], [6.486, 9.039, 10.238], [3.788, 7.325, 8.541], [7.655, 0.94, 10.112], [5.279, 4.813, 24.23], [8.779, 10.065, 24.248], [7.029, 2.148, 23.133], [8.779, 1.033, 22.856], [3.794, 9.978, 20.401], [9.543, 7.398, 13.409], [7.031, 8.771, 24.617], [5.28, 3.56, 22.645], [8.783, 8.815, 22.662], [8.906, 7.872, 18.979], [3.511, 0.322, 17.492], [7.027, 5.96, 24.662], [7.026, 0.714, 24.669], [5.348, 2.025, 19.098], [7.124, 2.294, 20.998], [3.366, 6.252, 18.993], [5.282, 8.537, 20.53], [9.915, 6.964, 15.326], [7.037, 7.64, 21.073], [5.279, 1.032, 22.848], [10.403, 6.471, 19.21], [1.724, 3.758, 20.523], [5.279, 10.067, 24.245], [1.779, 1.034, 22.848], [1.779, 4.814, 24.235], [8.682, 3.965, 20.347], [5.282, 8.812, 22.661], [7.264, 1.103, 19.143], [8.778, 4.812, 24.233], [10.404, 5.07, 20.788], [3.529, 0.717, 24.666], [8.651, 2.589, 18.778], [10.956, 6.604, 17.18], [3.772, 4.763, 20.229], [3.531, 7.403, 23.142], [10.526, 3.521, 24.608], [10.565, 2.484, 20.762], [1.967, 2.493, 18.957], [5.366, 3.491, 20.56], [1.947, 8.96, 20.598], [10.532, 8.773, 24.618], [8.604, 8.961, 20.538], [6.817, 4.762, 20.228], [4.99, 7.472, 18.827], [8.78, 6.288, 22.85], [10.528, 2.151, 23.137], [6.051, 4.553, 16.679], [10.531, 7.404, 23.143], [3.531, 5.961, 24.663], [6.691, 9.866, 19.965], [9.108, 0.267, 19.838], [10.562, 7.965, 20.94], [3.469, 2.38, 21.058], [3.53, 3.521, 24.6], [1.775, 3.561, 22.651], [10.53, 0.716, 24.67], [3.529, 2.15, 23.131], [8.779, 3.561, 22.648], [8.919, 5.228, 18.67], [10.529, 5.961, 24.663], [1.781, 6.286, 22.849], [1.921, 7.743, 19.007], [1.78, 8.811, 22.661], [10.552, 1.549, 18.777], [1.779, 10.068, 24.244], [7.03, 7.403, 23.141], [7.028, 3.519, 24.602], [3.449, 1.113, 19.212], [1.438, 10.516, 19.444], [10.732, 3.022, 17.204], [5.281, 6.286, 22.844], [3.529, 8.773, 24.615], [5.403, 4.46, 13.64], [7.669, 0.285, 17.353], [1.38, 4.625, 16.769], [8.457, 3.637, 16.084], [4.59, 4.839, 15.481], [10.774, 5.051, 15.177], [9.524, 7.906, 10.783], [10.81, 7.216, 11.891], [7.424, 7.932, 12.044], [8.252, 5.983, 15.694], [8.865, 10.548, 14.969], [2.686, 3.618, 15.334], [7.116, 6.818, 17.564], [1.485, 2.419, 14.106], [0.954, 8.52, 14.935], [1.922, 9.243, 16.984], [1.555, 5.12, 18.967], [10.286, 10.645, 17.225], [4.74, 6.83, 15.278], [7.509, 2.275, 14.381], [3.475, 7.501, 21.033], [3.33, 5.514, 17.145]]}, "run_times": ["melt and quench of 2 cells with the learned potential PET-MAD, 64 runs (166 atoms): 3,029 to 5,940 s each on 4 vCPUs (AMD EPYC, Intel Xeon).", "r²SCAN relaxation, 128 runs (166 atoms): 300 to 3,095 s each on 16 vCPUs (AMD EPYC, Intel Xeon).", "HSE06 single point, 4 runs (166 atoms): 790 to 1,558 s each on 16 vCPUs (AMD EPYC, Intel Xeon)."]}